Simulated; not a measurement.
{"step": "SiH2* → SiH* + H*", "face": "NiSi(010)", "about": "Part of a network of reactions for the thermal atomic layer deposition of NiSi on itself. The slab was cut from the crystal at rev-vdW-DF2's lattice (a = 5.156, b = 3.364, c = 5.600 Å), and is 6.7 Å thick, with its lowest 40% of atoms held and Ni and Si outermost. In rev-vdW-DF2 its surface energy is 16% above that of the lowest face that was tried, (111), at chemical potentials midway between those of the film's equilibria with its two neighbouring solids. In rev-vdW-DF2's tests of this slab with Cl, CO and an adatom, a finer k-mesh than the energies' moved an energy of adsorption by up to 0.01 eV (0.9%), a wider cell (where the site was the same) by 0.05 eV (3.9%), and more held layers by 0.03 eV (2.3%), where the percentages are of those energies' mean size. Large adsorbates in the wide cell also shift the top atoms sideways, by up to 0.5 Å, which those tests don't cover. ", "method": "Plane-wave PAW DFT in our DFT code. rev-vdW-DF2 made the structures and vibrations, from starts that learned potentials proposed, and r²SCAN+rVV10, optB88-vdW and RPBE are single points on those structures. optB88-vdW is close kin to rev-vdW-DF2, so their agreement shows little, and RPBE has no dispersion, so it binds large fragments too weakly. A star marks what is adsorbed. Each fragment is alone in its cell on a clean face, where a film that grows is crowded and rough. Energies are electronic, with no zero-point energy unless they say so. The slab is Ni40Si40, with its lowest 32 atoms held, in a cell of 1.16 nm² by 22.5 Å, with a dipole correction. Its k-mesh is 2×2 shifted for structures and 3×3 shifted for energies, which are extrapolated from a Gaussian smearing of 0.2 eV. Each energy had a search for lower electronic states. rev-vdW-DF2's also tested for a magnet, and the other methods have spin only where it found one. Wavenumbers are with the slab held still, so by the reduced mass the stretch of a bond to one of its atoms is too low, by up to about half where that atom is much the lighter. Reactants and products are each at their lowest found, and apart, from runs that aren't among those timed here. Atoms count as bonded within 1.22 times the sum of their covalent radii plus 0.1 Å, and hollows of different stacking aren't told apart.", "search": "The learned potential PET-MAD began 18 scans and 40 guesses with the bonds half made, and refined the lowest, which it also tried at 24 other places. Another learned potential climbed from 32 copies of the lowest tops. DFT tried 3 of the lowest paths, and a lower one may exist. Moves between sites and conformers are taken to be faster than the step. One calculator jumped between all these structures, which is the likely cause of any warning on its trajectory's energy.", "known_errors": ["Against 15 barriers of small molecules on Ru, Rh, Ir and NiAl, derived from measurements (three are those of functionals that match molecular beams, one of them RPBE), the mean absolute error was 0.41 eV (46% of the mean size) in rev-vdW-DF2, 0.50 (55%) in r²SCAN+rVV10, 0.35 (39%) in optB88-vdW and 0.16 (18%) in RPBE. On average rev-vdW-DF2 put the 7 from the gas 0.56 eV (77%) too low, the 5 splittings on the surface 0.29 eV (31%) too low and the 3 recombinations 0.28 eV (22%) too high. In rev-vdW-DF2, 29 differences between them of over 0.2 eV (0.87 on average) were 58% off, and 86% had the right sign. So rev-vdW-DF2 missed our pass mark (0.2 eV and 25%, with differences under 50% off and 85% right in sign). RPBE met it. Trends between faces are barely tested. No measured case had a halogen, a precursor or a large ligand, or was on Mo or a silicide.", "A random 162 steps were searched again on PET-MAD alone, about three times as hard and from another seed. In rev-vdW-DF2 its top was over 0.1 eV lower (about 14% of a typical barrier) in 24, and that much higher in 11. Only 10 of the lower ones were converged saddles that lead to the products, and those were at most 0.5 eV lower.", "As a test of the program alone, VASP made r²SCAN+rVV10 single points on the same structures for 1099 steps of smaller fragments without spin. Its barriers differed from our DFT code's by a mean 0.004 eV (0.6% of their mean size), and by at most 0.03."], "outcome": "The top is a saddle that was converged on DFT's forces, with a negative curvature along its mode. DFT relaxations from its two sides gave the structures before and after it. Those could stop at 0.05 eV/Å, so either may be a shelf and no true minimum.", "top_above_the_reactants_eV": {"rev-vdW-DF2": 0.15, "r²SCAN+rVV10": 0.18, "optB88-vdW": 0.17, "RPBE": 0.16, "range": "0.03 eV, 18% of their mean size (0.03 eV without RPBE)"}, "reaction_energy_eV": {"rev-vdW-DF2": -0.16, "r²SCAN+rVV10": -0.13, "optB88-vdW": -0.15, "RPBE": -0.17, "range": "0.04 eV, 26% of their mean size (0.03 eV without RPBE)", "signs": "agree"}, "rates": {"about": "By transition-state theory, at kT/h over the highest in free energy of the top and the two sides, with no tunnelling, diffusion or count of equivalent paths. Where two fragments meet, a constant is per site, and is to be multiplied by both coverages. The adsorbate's atoms vibrate harmonically on a rigid slab, with imaginary modes and those under 50 cm⁻¹ raised to that, which understates the entropy of what is loosely bound.", "°C": [200, 300, 400], "forward": {"rev-vdW-DF2_zero_point_change_to_the_top_eV": -0.04, "rev-vdW-DF2_prefactor_over_the_top_at_300_°C_per_s": "4.6e+12", "log10_rate_constant_per_s": {"rev-vdW-DF2": [11.5, 11.7, 11.9], "r²SCAN+rVV10": [11.1, 11.4, 11.6], "optB88-vdW": [11.3, 11.5, 11.7], "RPBE": [11.4, 11.6, 11.8], "range": [0.4, 0.3, 0.3], "range_without_RPBE": [0.4, 0.3, 0.3]}}, "backward": {"rev-vdW-DF2_zero_point_change_to_the_top_eV": -0.02, "rev-vdW-DF2_prefactor_over_the_top_at_300_°C_per_s": "3.5e+12", "log10_rate_constant_per_s": {"rev-vdW-DF2": [9.5, 10.1, 10.4], "r²SCAN+rVV10": [9.5, 10.0, 10.4], "optB88-vdW": [9.3, 9.9, 10.3], "RPBE": [9.3, 9.9, 10.3], "range": [0.2, 0.2, 0.1], "range_without_RPBE": [0.2, 0.2, 0.1]}}}, "in_rev-vdW-DF2": {"apart": {"SiH2*": "Si to 1 Ni and 2 Si; H to 1 Ni", "H*": "H to 1 Si", "SiH*": "Si to 2 Ni and 2 Si"}, "along_the_path": {"before": {"eV_against_the_top_on_the_structures_mesh": 0.0, "parting_Si1–H3_Å": 1.81, "bonded": "Si to 1 Ni and 2 Si; H to 1 Si"}, "top": {"eV_against_the_top_on_the_structures_mesh": 0.0, "parting_Si1–H3_Å": 1.89, "bonded": "Si to 1 Ni and 2 Si; H to 1 Si"}, "after": {"eV_against_the_top_on_the_structures_mesh": -0.36, "parting_Si1–H3_Å": 3.27, "bonded": "Si to 2 Ni and 2 Si; H to 1 Si"}}, "at_the_top": {"bonds_to_the_slab_Å": {"Si1–Ni(s)": [2.24], "Si1–Si(s)": [2.34, 2.52], "H3–Si(s)": [1.61]}, "own_bonds_Å": {"Si1–H2": 1.51, "Si1–H3": 1.89}, "bader_charge_e": -0.31, "bader_charges_e": {"Si1": 0.95, "H2": -0.6, "H3": -0.65}, "work_function_eV": {"clean": 5.01, "with_it": 4.86}, "d_band_centre_of_the_bonded_atoms_when_clean_eV": -1.77, "largest_move_of_a_slab_atom_Å": 0.13, "wavenumbers_cm-1": "90 282 311 424 545 579 766 1588 2062", "structure_Å": "Si1 0.00 0.00 1.36; H2 0.02 -0.06 2.86; H3 -0.61 -1.79 1.36; Si(s) 0.25 -2.13 0.04; Si(s) -1.87 0.55 0.07; Ni(s) 1.69 -0.37 -0.06"}}, "doubts": ["Some of these results are doubtful; see the notes after them."], "notes_on_the_results": {"doubts": ["On a rigid slab the saddle has no imaginary mode, so its lowest one is left out of the rates."]}, "run_times": ["a search for a fragment's poses with the learned potential PET-MAD (83 atoms): 127 s on 16 vCPUs (AMD EPYC).", "a search for a step's saddles with the learned potential PET-MAD (83 atoms): 868 s on 16 vCPUs (Intel Xeon).", "rev-vdW-DF2 search for a saddle and its ends in our DFT code, with the learned potential PET-MAD choosing the steps, 2 runs (83 atoms): 250 to 653 s each on 16 vCPUs (AMD EPYC, Intel Xeon).", "rev-vdW-DF2 relaxation of a slab in our DFT code (80 atoms): 40 s on 16 vCPUs (Intel Xeon).", "rev-vdW-DF2 single point on a slab in our DFT code, with a search for lower electronic states, 3 runs (80 to 83 atoms): 25 to 554 s each on 16 vCPUs (AMD EPYC, Intel Xeon).", "r²SCAN+rVV10 single point on a slab in our DFT code, with a search for lower electronic states, 2 runs (80 to 83 atoms): 137 to 243 s each on 16 vCPUs (AMD EPYC, Intel Xeon).", "optB88-vdW single point on a slab in our DFT code, with a search for lower electronic states, 2 runs (80 to 83 atoms): 48 to 129 s each on 16 vCPUs (Intel Xeon).", "RPBE single point on a slab in our DFT code, with a search for lower electronic states, 2 runs (80 to 83 atoms): 28 to 52 s each on 16 vCPUs (AMD EPYC).", "searches for saddles and their ends with a learned potential, and not DFT (83 atoms): 16 s on one shared H100.", "rev-vdW-DF2 force constants of an adsorbate by finite differences in our DFT code (83 atoms): 345 s on 16 vCPUs (Intel Xeon)."]}